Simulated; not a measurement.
{"formula": "C10H16N4O7Zn", "space_group": "P-1", "property": "relaxed structure and formation energy", "method": {"name": "r²SCAN+rVV10", "program": "dft", "known_error": "On molecular and organic crystals with hydrogen in our tests, none with a Hubbard U, it put 14 formation energies 0.1 eV per atom below their measured enthalpies, and made volumes 5% too small, on average. Its competing phases and elements may have used any of our builds. Put on one zero, their energies agreed within 0.13 meV per atom in nine of ten, but about one magnetic run in fifty ended in another state."}, "notes": ["The hull is built from a list of measured and predicted phases of these elements, in the same method. Most of those were relaxed by a learned potential and then loosely by DFT, which in a few left the potential's cell as it was.", "The formation energy leaves out zero-point energy, which matters with so much hydrogen, and in our tests those of compounds rich in N–H bonds lay 0.06 to 0.19 eV per atom below their measured enthalpies.", "An organic compound can lie far above the hull and still keep, since its bonds change only over high barriers.", "The groups are judged by their atoms' distances, and leave out bonds to metals.", "A label such as N1 counts that element's sites, in the structure's order.", "The formation energy is relative to N₂ molecules, H₂ molecules, hcp Zn, graphite and O₂ molecules.", "Our list of phases has no other structure of this formula, so none was compared.", "The gap in r²SCAN+rVV10 is typically 20 to 30% too narrow, by our tests."], "values": {"formation_energy_eV_per_atom": -0.593, "energy_above_hull_meV_per_atom": 89, "cohesive_energy_eV_per_atom": 4.68, "band_gap_eV": 3.65, "gap_is_direct": false, "least_direct_gap_eV": 3.66, "density_g_per_cm3": 1.77, "volume_Å3_per_atom": 9.14, "magnetic_order": "none", "covalent_groups_of_non_metals_per_formula_unit": {"NH3": 2, "CH3NO": 1, "NH4": 1, "C9H3O6": 1}, "dimensions_of_bonding": 1, "is_polar": false, "nearest_neighbours_Å": {"N–H": 1.01, "H–C": 1.08, "C–O": 1.24, "C–C": 1.39, "N–Zn": 1.98}, "neighbours": {"N1 and N4": "3 H at 1.02 Å and 1 Zn at 1.98 to 2.00 Å", "N2": "2 H at 1.01 and 1.02 Å (121° apart) and 1 C at 1.32 Å", "N3": "4 H at 1.02 to 1.05 Å", "H1, H8 and H13": "1 N at 1.02 Å, facing 1 O at 2.01 to 2.05 Å (N–H···O 143 to 151°)", "H2, H11, H14 and H16": "1 C at 1.08 to 1.10 Å", "H3, H4, H5, H6, H7, H10, H12 and H15": "1 N at 1.01 to 1.04 Å, facing 1 O at 1.78 to 1.95 Å (N–H···O 150 to 172°)", "H9": "1 N at 1.05 Å, facing 1 O at 1.72 Å (N–H···O 168°)", "Zn": "2 N at 1.98 and 2.00 Å and 3 O (1 at 1.99, 1 at 2.03 and 1 at 2.69 Å) [ZnN₂O₂ tetrahedron, angles 99 to 116°; 1 more O at 2.78 Å]", "C1, C4 and C10": "2 O at 1.25 to 1.29 Å (122 to 124° apart) and 1 C at 1.49 to 1.51 Å", "C2, C6 and C8": "1 H at 1.08 Å and 2 C at 1.39 to 1.40 Å (C–C–C 120 to 121°)", "C3, C5 and C9": "3 C at 1.39 to 1.51 Å", "C7": "1 H at 1.10 Å, 1 O at 1.24 Å and 1 N at 1.32 Å (O–C–N 126°)", "O1 and O6": "1 C at 1.28 to 1.29 Å and 1 Zn at 1.99 to 2.03 Å (C–O–Zn 107 to 110°)", "O2, O3, O4 and O5": "1 C at 1.24 to 1.26 Å", "O7": "1 C at 1.25 Å and 1 Zn at 2.69 Å (C–O–Zn 77°)"}, "shortest_distances_of_other_pairs_Å": {"Zn–C": 2.7}, "lowest_mixture_of_other_formulas": [{"formula": "(NH4)2CO3·H2O", "space_group": "Pnma", "share_of_atoms": 0.447, "formation_energy_eV_per_atom": -0.855, "structure_is_from": "OQMD"}, {"formula": "NH4CH2O2N", "space_group": "Ibam", "share_of_atoms": 0.289, "formation_energy_eV_per_atom": -0.731, "structure_is_from": "the Materials Project"}, {"formula": "C", "share_of_atoms": 0.21}, {"formula": "ZnO", "space_group": "P6_3mc", "share_of_atoms": 0.053, "formation_energy_eV_per_atom": -1.665, "structure_is_from": "the Materials Project"}], "energy_above_that_mixture_meV_per_atom": 89}, "structure": {"cell": {"a": 8.165, "b": 9.607, "c": 10.623, "alpha": 67.41, "beta": 68.49, "gamma": 69.69}, "sites": [["N", "2i", 0.0161, 0.3023, 0.3939], ["N", "2i", 0.2028, 0.4412, 0.9222], ["N", "2i", 0.2777, 0.917, 0.5219], ["N", "2i", 0.2964, 0.4892, 0.3979], ["H", "2i", 0.0032, 0.2734, 0.4994], ["H", "2i", 0.0172, 0.1812, 0.0661], ["H", "2i", 0.0623, 0.2024, 0.3651], ["H", "2i", 0.1093, 0.649, 0.6242], ["H", "2i", 0.0972, 0.4296, 0.9008], ["H", "2i", 0.147, 0.945, 0.5847], ["H", "2i", 0.2309, 0.3812, 1.0168], ["H", "2i", 0.2269, 0.447, 0.5005], ["H", "2i", 0.2779, 0.8659, 0.4505], ["H", "2i", 0.2843, 0.6056, 0.3738], ["H", "2i", 0.3192, 0.065, 0.6806], ["H", "2i", 0.327, 1.0149, 0.4633], ["H", "2i", 0.3606, 0.8433, 0.5851], ["H", "2i", 0.4255, 0.5228, 0.8651], ["H", "2i", 0.4307, 0.4351, 0.3879], ["H", "2i", 0.4426, 0.7677, 0.0725], ["Zn", "2i", 0.1887, 0.4401, 0.285], ["C", "2i", 0.0486, 0.2802, 0.7804], ["C", "2i", 0.1245, 0.1048, 0.0095], ["C", "2i", 0.1566, 0.138, 0.864], ["C", "2i", 0.1943, 0.9403, 0.2413], ["C", "2i", 0.2283, 0.9721, 0.0845], ["C", "2i", 0.2933, 0.0372, 0.7939], ["C", "2i", 0.3168, 0.5247, 0.826], ["C", "2i", 0.3631, 0.8707, 0.0134], ["C", "2i", 0.396, 0.9025, 0.8677], ["C", "2i", 0.4622, 0.2039, 0.2119], ["O", "2i", 0.0677, 0.6239, 0.1526], ["O", "2i", 0.0745, 0.0399, 0.2979], ["O", "2i", 0.0763, 0.3028, 0.6515], ["O", "2i", 0.2892, 0.8184, 0.3065], ["O", "2i", 0.3087, 0.5995, 0.7029], ["O", "2i", 0.3728, 0.3305, 0.143], ["O", "2i", 0.4355, 0.1689, 0.3432]], "relaxed_in": "r²SCAN+rVV10", "before_relaxation": {"source": "a measured one from the Crystallography Open Database", "space_group": "P-1", "cell": {"a": 8.333, "b": 9.78, "c": 10.67, "alpha": 67.33, "beta": 68.39, "gamma": 68.7}, "sites": [["N", "2i", 0.0199, 0.3032, 0.3903], ["N", "2i", 0.2082, 0.4375, 0.9227], ["N", "2i", 0.2765, 0.9117, 0.522], ["N", "2i", 0.2976, 0.4867, 0.3933], ["H", "2i", 0.012, 0.278, 0.479], ["H", "2i", 0.0279, 0.1723, 0.0566], ["H", "2i", 0.054, 0.224, 0.368], ["H", "2i", 0.084, 0.659, 0.625], ["H", "2i", 0.123, 0.428, 0.901], ["H", "2i", 0.167, 0.941, 0.577], ["H", "2i", 0.23, 0.387, 0.997], ["H", "2i", 0.243, 0.451, 0.48], ["H", "2i", 0.279, 0.869, 0.464], ["H", "2i", 0.285, 0.584, 0.374], ["H", "2i", 0.3125, 0.0642, 0.6962], ["H", "2i", 0.328, 0.988, 0.473], ["H", "2i", 0.346, 0.85, 0.574], ["H", "2i", 0.404, 0.526, 0.869], ["H", "2i", 0.406, 0.443, 0.385], ["H", "2i", 0.424, 0.7847, 0.0613], ["Zn", "2i", 0.191, 0.4365, 0.282], ["C", "2i", 0.0469, 0.285, 0.7796], ["C", "2i", 0.1194, 0.1065, 0.009], ["C", "2i", 0.1531, 0.1409, 0.8632], ["C", "2i", 0.1873, 0.94, 0.2411], ["C", "2i", 0.2225, 0.9736, 0.0834], ["C", "2i", 0.2891, 0.0411, 0.7933], ["C", "2i", 0.311, 0.5272, 0.8335], ["C", "2i", 0.3566, 0.8741, 0.0118], ["C", "2i", 0.391, 0.9069, 0.8665], ["C", "2i", 0.4653, 0.198, 0.2145], ["O", "2i", 0.0682, 0.6208, 0.1525], ["O", "2i", 0.0704, 0.0391, 0.2975], ["O", "2i", 0.0762, 0.3093, 0.651], ["O", "2i", 0.279, 0.8172, 0.3058], ["O", "2i", 0.303, 0.6046, 0.7125], ["O", "2i", 0.3795, 0.325, 0.145], ["O", "2i", 0.4354, 0.1604, 0.3456]]}}, "measured": ["Measured at 100 K: a = 8.333 Å, b = 9.780 Å, c = 10.670 Å, α = 67.33°, β = 68.39° and γ = 68.70° (Ordonez et al., Crystal Growth & Design, 2014; COD 4512017). The relaxed volume is 3.6% smaller. In the measured cell, the relaxed fractional coordinates put every atom but H within 0.12 Å of its measured place, and every H within 0.25 Å. A measured place of H is often rough, above all where it was found with X-rays, which hardly see H and put it too near the atom that it is bonded to."], "notes_on_the_results": {"notes": ["DFT reaches this structure both by itself and after a learned potential has taken the relaxation's first steps. No distortion of lower symmetry was looked for, except any that an order of spins or orbitals brings, so the crystal may be unstable against one.", "The strongest bonds, judged by their lengths, form chains and separate CH₃ON and NH₄ groups, and the shortest contact between those is H–O at 1.72 Å. Between atoms other than H it is N–O at 2.75 Å.", "No moments survive from a start with parallel spins.", "The band gap is indirect, from the zone-boundary point k = (0, 0, 0.5) to Γ. The least direct gap lies at Γ. Here k is in the reciprocal axes of the conventional cell."]}, "run_times": {"relaxation_and_ground_state": ["The learned potential PET-MAD, first guess at the structure, which DFT may not use (76 atoms): 40 s on 4 vCPUs (Intel Xeon).", "r²SCAN+rVV10 single point, 2 runs (76 atoms, 18 k-points, spin-polarised): 21 to 24 s each on 16 vCPUs (AMD EPYC).", "r²SCAN+rVV10 relaxation, 4 runs (76 atoms): from 18 s (12 k-points, 5 steps) to 56 s (18 k-points, 12 steps) on 16 vCPUs (AMD EPYC), summing to 2.0 min.", "r²SCAN+rVV10 single point with band energies, 2 runs (76 atoms, 18 k-points): 18 s (bands at 22 k-points) and 31 s (bands at 69 k-points) on 16 vCPUs (AMD EPYC).", "Together these used 60 vCPU-minutes."]}}